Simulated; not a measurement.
{"formula": "K2Fe(SO4)F3", "space_group": "Pbcn", "property": "magnetic ground state among collinear orders", "method": {"name": "r²SCAN+U (U = 2.5 eV on Fe)", "program": "dft", "known_error": "On oxides and halides with a U in our tests, it told rightly whether a magnet has a net moment or is an antiferromagnet in 158 of 184, missed measured ordered moments by 0.3 μB on average, and gave an order to 10 of 11 that really have none. Its competing phases and elements may have used any of our builds. Put on one zero, their energies agreed within 0.13 meV per atom in nine of ten, but about one magnetic run in fifty ended in another state."}, "notes": ["The moments are spins alone, and a site's is that within a sphere whose radius is about 0.4 of its atom's shortest bond.", "A label such as O1 counts that element's sites, in the structure's order.", "In our tests on oxides, the gap in r²SCAN with a U missed measured ones by 0.5 eV on average, and was about as often too wide as too narrow."], "caution": "Some of these results are doubtful; see the notes after them.", "structure": {"cell": {"a": 10.955, "b": 8.412, "c": 7.167}, "sites": [["K", "8d", 0.1967, 0.3284, 0.1877], ["Fe", "4a", 0, 0, 0], ["S", "4c", 0, 0.6854, 0.25], ["O", "8d", 0.0582, 0.2081, 0.6054], ["O", "8d", 0.0967, 0.4086, 0.8352], ["F", "4c", 0, 0.1027, 0.25], ["F", "8d", 0.1661, 0.0596, 0.9751]], "relaxed_in": "r²SCAN+U (U = 2.5 eV on Fe)", "starting_structure": "a calculated one from the Materials Cloud three-dimensional crystals database, as copied in the data set Massive Atomic Diversity"}, "values": {"magnetic_order": "antiferromagnetic", "kind_of_order_is_decided_in_this_method": true, "net_moment_μB_per_formula_unit": 0.0, "site_moments_μB": {"Fe": [4.01, -4.01], "O1": [0.06, -0.06], "F2": [0.12, -0.12]}, "list_of_orders": [{"order": "the ground state's order (spins opposed in all of the Fe–Fe pairs at 3.58 Å and all at 6.91 Å)", "energy_meV_per_magnetic_atom": -26}, {"order": "spins opposed in all of the Fe–Fe pairs at 3.58 Å and half at 6.91 Å", "energy_meV_per_magnetic_atom": -26}, {"order": "spins opposed in all of the Fe–Fe pairs at 3.58 Å and none at 6.91 Å", "energy_meV_per_magnetic_atom": -26}, {"order": "spins opposed in half of the Fe–Fe pairs at 3.58 Å and all at 6.91 Å", "energy_meV_per_magnetic_atom": -13.4}, {"order": "parallel spins", "energy_meV_per_magnetic_atom": 0}]}, "ground_state": {"method": "r²SCAN+U", "program": "dft", "energy_above_hull_meV_per_atom": 0}, "notes_on_the_results": {"notes": ["By their coarse meshes of k-points, the list's energies can be several meV off.", "Spins are opposed in all of the Fe–Fe pairs at 3.58 Å. The spins form alternating (101) layers, 3.0 Å apart.", "This is the lowest state found from 11 collinear starts. The list's distances and energies, per Fe, are from rougher runs with fewer k-points, on the structure relaxed from parallel spins. With the two compared states relaxed and with the full k-points, this state lies 27 meV per Fe below parallel spins. The list leaves out further states, from −13.4 up."]}}